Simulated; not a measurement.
{"formula": "AlF3", "space_group": "P4/nmm", "property": "point defect", "of": {"defect": "interstitial F"}, "method": {"name": "HSE06 supercell at one k-point, with the atoms held where r²SCAN left them after a search in PBEsol, and corrected for its size", "program": "VASP 6.6.1, with our DFT code for the band gap and the permittivities, and pydefect 0.10.1 for the correction", "known_error": "This sort of defect wasn't checked systematically, but donors' levels deeper than 0.1 eV were 0.3 eV from measured ones on average, and anion vacancies' 0.5 eV."}, "notes": ["Charges from +1 to −1 were calculated, in a supercell of 128 atoms whose images lie 12.5 Å apart. There, at one mean-value k-point, away from Γ, VASP relaxed 13 defect structures with PBEsol, and then, with r²SCAN, the best at each charge that the defect held. A relaxation stops, often at its first step in the second functional, once it is predicted to gain under 4 meV more in the first or 8 meV in the second, and that gain is counted. One that runs out of steps may have up to 50 meV left. The size correction (after Kumagai and Oba) uses a static permittivity of 4.4 to 4.8 by axis.", "Each charge's spin was chosen at a k-point that splits degenerate levels, and in PBEsol unless another came close there, so a higher one may be the true one. Only its likeliest places were calculated, so a lower one may have been missed. Only the nearest neighbours are listed, so longer bonds may be left out.", "The remaining notes are on the crystal's structure and ground state.", "A real form can lie above another if it is made at high pressure or temperature. DFT can also misrank two forms, as r²SCAN puts rutile above anatase, and hcp Co above bcc.", "The gap of a halide in r²SCAN is typically 25 to 35% too narrow, by our tests."], "caution": "Some of these results are doubtful; see the notes after them.", "structure": {"origin_choice": 2, "cell": {"a": 10.2, "c": 7.188}, "sites": [["Al", "2c", 0.25, 0.25, 0.0907], ["Al", "2c", 0.25, 0.25, 0.5876], ["Al", "4d", 0, 0, 0], ["Al", "8i", 0.25, 0.5864, 0.6715], ["F", "2c", 0.25, 0.25, 0.3378], ["F", "2c", 0.25, 0.25, 0.8412], ["F", "4f", 0.75, 0.25, 0.2448], ["F", "8h", 0.1267, 0.8733, 0.5], ["F", "8i", 0.25, 0.0764, 0.5887], ["F", "8j", 0.1212, 0.1212, 0.0909], ["F", "16k", 0.0516, 0.6225, 0.1629]], "relaxed_in": "r²SCAN", "starting_structure": "a measured one from the Crystallography Open Database"}, "values": {"host_band_gap_eV": 10.03, "stable_charges": [1, 0, -1], "transition_levels": [{"charges": "+1/0", "above_valence_band_eV": 1.14, "below_conduction_band_eV": 8.88}, {"charges": "0/-1", "above_valence_band_eV": 3.62, "below_conduction_band_eV": 6.41}]}, "ground_state": {"method": "r²SCAN", "program": "our DFT code", "energy_above_hull_meV_per_atom": 23, "magnetic_order": "none"}, "notes_on_the_results": {"notes": ["VASP then ran HSE06 on three of the defect's structures and on the perfect cell, with the atoms held. Those are the states that were stable in r²SCAN or might become so, and the hybrid hasn't tested any other charge. The valence-band top is the perfect cell's highest level, moved by r²SCAN's step from its k-point to the true top, and the gap of 10.0 eV is HSE06's by our DFT code.", "As the Fermi level rises through the gap, the defect's charge goes from +1 to 0, then −1. (+1/0) lies 1.14 eV above the valence-band top and 8.88 eV below the conduction-band bottom. (0/−1) lies 3.62 eV above the valence-band top and 6.41 eV below the conduction-band bottom.", "Counting from the valence-band top, the study from r²SCAN's energies, in the same gap, has (+1/0) at 1.38 eV; (0/−1) at 3.78 eV.", "At a charge of −1, it has 1 Al at 1.73 Å, and one F atom has moved 0.8 Å away from it. At a charge of 0, with one unpaired electron and 93% of the atoms' spin on two F, it has 1 Al at 1.82 Å and 2 F at 1.86 to 2.20 Å, and one F atom has moved 1.0 Å away from it. At a charge of +1, with two unpaired electrons and 53% of the atoms' spin on one F, it has 2 F at 1.95 Å.", "At a charge of +1, HSE06 leaves a force of 0.8 eV/Å, net of any in the perfect cell, on an atom, so that state might gain up to some tenths of an eV by relaxing.", "In r²SCAN another spin lay about as low at a charge of +1. The hybrid wasn't run with that spin, so such a charge may be more stable than it seems here.", "In the study in r²SCAN, the last hole at a charge of +1 is bound hardly more deeply, if at all, than one that traps itself in the perfect crystal, which gains 1.93 eV with its self-interaction avoided. So it may belong or pass to the host, and that charge may not be stable. HSE06 often makes so wide a gap too narrow, by a few tenths of an eV or, in the widest, by over 2 eV, so levels may lie further from one edge or both than is given, and one just inside the true gap may be missed.", "The remaining notes are on the crystal's structure and ground state.", "The crystal lies 23 meV per atom above another structure of this formula, a measured one (COD 1000467) in space group R-3c."]}, "run_times": {"this_property": ["Our DFT code, r²SCAN single point (64 atoms, 16 k-points): 34 s on 4 vCPUs (AMD EPYC).", "Our DFT code, HSE06 single point (64 atoms, 8 k-points): 1.8 min on 32 vCPUs (AMD EPYC).", "Our DFT code, r²SCAN single point with band energies (64 atoms, 36 k-points, bands at 4 k-points): 17 s on 16 vCPUs (AMD EPYC).", "Our DFT code, r²SCAN DFPT Γ-point phonons, permittivity and Born charges with their ground state (64 atoms, 16 k-points, further k-points of its own for the field's response): 3.8 min on 16 vCPUs (AMD EPYC).", "pydefect, finite-size charge corrections, 16 runs: 2 to 3 s each on 4 vCPUs (AMD EPYC), summing to 39 s.", "Its runs, timed or not, include those on the perfect crystal, and the semilocal search for the defect's structures."]}}